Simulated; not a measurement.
{"material": "amorphous Si₂₈Sb₁₄Ge₁₂Se₄₆", "nominal_atomic_percent": {"Ge": 12.0, "Sb": 14.0, "Se": 46.0, "Si": 28.0}, "how_its_cells_were_made": "A learned potential (a NEP) cooled 6 melts of about 100 atoms (starting temperature 1200 K) at 0.7 K/ps, under 0.3 GPa, and another, PET-MAD, annealed them. VASP, in r²SCAN+rVV10 without spin, then relaxed each glass's atoms and volume at 0 K. The melts were cooled under a load, which was chosen to bring six trial glasses near their measured densities. So fast a quench leaves more disorder than a real glass has, and the composition may really crystallise or unmix.", "cell": "Number 2 of 6. One cell's values scatter about the glass's.", "atoms_in_the_cell": {"Ge": 12, "Sb": 14, "Se": 46, "Si": 28}, "structure": {"method": "A learned potential's quench, last relaxed in r²SCAN+rVV10 by our DFT code.", "cubic_cell_side_angstrom": 14.056, "positions_angstrom": {"Ge": [[12.5, 12.02, 2.81], [9.73, 9.93, 12.92], [8.18, 0.67, 9.02], [0.83, 6.34, 10.67], [0.92, 0.41, 10.15], [7.32, 6.52, 11.97], [6.58, 2.35, 9.92], [7.0, 6.28, 9.55], [13.85, 8.49, 11.62], [6.33, 9.62, 10.13], [0.53, 9.54, 8.22], [0.31, 3.39, 12.8]], "Sb": [[3.05, 3.66, 9.69], [3.45, 6.93, 11.63], [0.66, 2.62, 8.47], [12.18, 10.78, 11.59], [11.87, 0.51, 3.31], [5.36, 5.06, 13.06], [2.53, 3.58, 0.28], [4.75, 12.03, 12.59], [4.74, 7.63, 9.18], [4.37, 4.43, 7.23], [4.07, 1.61, 6.79], [9.52, 2.68, 1.26], [13.98, 0.32, 5.31], [4.28, 1.08, 9.64]], "Se": [[12.47, 13.94, 10.12], [3.3, 11.42, 1.44], [13.38, 8.61, 2.96], [8.85, 12.99, 10.57], [10.24, 2.11, 11.58], [11.79, 4.64, 10.26], [10.06, 6.85, 3.33], [8.65, 4.01, 4.93], [0.82, 8.37, 13.8], [5.4, 12.09, 4.61], [2.93, 0.86, 3.12], [6.73, 1.16, 3.83], [1.59, 9.59, 10.41], [13.68, 0.9, 13.37], [1.27, 12.83, 8.21], [7.66, 4.47, 1.72], [6.95, 0.95, 13.28], [5.05, 11.62, 10.07], [12.24, 10.51, 8.91], [8.08, 7.1, 6.26], [11.01, 8.28, 0.22], [3.41, 1.33, 13.31], [7.21, 9.08, 3.3], [11.34, 5.22, 6.58], [12.54, 4.34, 3.52], [12.75, 4.89, 13.74], [1.68, 5.93, 2.46], [9.49, 5.78, 12.64], [9.87, 1.97, 7.87], [7.24, 12.28, 1.32], [13.15, 11.48, 0.52], [1.37, 4.38, 5.79], [0.11, 6.86, 8.32], [7.2, 13.42, 7.26], [10.39, 13.47, 13.92], [4.19, 7.4, 5.09], [4.68, 7.26, 1.61], [12.08, 12.92, 6.39], [9.13, 11.93, 4.5], [2.07, 12.16, 12.33], [4.61, 3.88, 3.73], [10.56, 7.79, 9.29], [7.92, 9.99, 8.41], [1.96, 10.76, 4.85], [11.34, 8.99, 5.85], [5.5, 9.55, 13.42]], "Si": [[6.9, 3.44, 3.58], [9.0, 0.35, 12.35], [3.84, 10.78, 3.54], [6.86, 3.02, 12.19], [1.42, 2.39, 2.32], [11.17, 8.82, 3.55], [10.24, 7.01, 5.6], [1.9, 13.18, 1.98], [0.8, 4.17, 3.73], [10.37, 10.92, 2.83], [1.74, 13.92, 13.77], [8.45, 7.77, 8.37], [7.21, 11.34, 3.43], [13.09, 12.64, 8.41], [6.7, 4.18, 8.39], [9.03, 3.57, 12.9], [12.06, 3.58, 1.42], [11.94, 6.13, 8.56], [8.07, 3.01, 6.89], [3.8, 6.01, 3.31], [6.56, 1.29, 6.17], [4.96, 8.7, 3.36], [13.06, 9.2, 0.8], [7.37, 8.98, 12.21], [9.35, 11.56, 0.71], [14.01, 4.04, 10.45], [13.38, 1.64, 1.56], [0.6, 12.34, 3.8]]}}, "density": {"method": "The volume that VASP's r²SCAN+rVV10 gave after the learned potential's quench.", "known_error": "It was about 4% under the measured density in 32 chalcogenide glasses and films.", "g_per_cm3": 4.18}, "thermal_conductivity": {"method": "Calculated by the harmonic theory of Allen and Feldman, in r²SCAN+rVV10 without spin, by our plane-wave PAW DFT code. That relaxed the cell's atoms again at its volume, to 0.003 eV/Å, and found its force constants by perturbation theory, at 300 eV and Γ. They were interpolated to 4×4×4 wavevectors, with the long-ranged forces of the Born charges. A mode's diffusivity sums its couplings to the others by the heat flux, and we gave that sum's delta function a Gaussian's standard deviation of 0.49 meV, which is four spacings of the lower half of the modes. The modes have Bose–Einstein statistics, and the structure is frozen at every temperature. Anharmonicity, the long free paths of sound waves, any electrons' heat and a film's interfaces are left out.", "known_error": "It usually reads low, and it failed its check on changes. For about 35 chalcogenide glasses and films at room temperature, it gave a median of about 0.75 of the measured value, and 0.6 to 1.15 for eight in ten. Most bulk selenides read about 0.7, as did Ge₂Sb₂Te₅, the best-measured film, while one laboratory's films and two Te-rich glasses mostly read high. It followed the changes among bulk Ge–Ga–Se glasses, but among like tellurides it did worse than assuming none. Other temperatures are unchecked, and many such glasses soften or crystallise below 600 K.", "at_300_k_w_per_m_k": 0.164, "along_x_y_and_z_at_300_k_w_per_m_k": [0.156, 0.176, 0.16], "by_temperature_w_per_m_k": {"100 K": 0.141, "150 K": 0.153, "200 K": 0.159, "250 K": 0.162, "300 K": 0.164, "400 K": 0.166, "500 K": 0.167, "600 K": 0.168}}, "dielectric_response": {"method": "Perturbation theory in r²SCAN+rVV10 by our DFT code, on one shifted k-point, with the ions' part from the harmonic modes at Γ. One soft mode can dominate that part in a cell.", "known_error": "These weren't checked against measurements, and defect levels in a quenched cell's gap can inflate them. In 99 chalcogenide cells the electronic constant was a median 6% above that of a method in VASP, and the static one 9%. In this cell, the program warned that the k-points may be too few for this response.", "electronic_dielectric_constant": 9.68, "static_dielectric_constant": 13.5, "mean_born_charges_e": {"Ge": 1.13, "Sb": 0.64, "Se": -1.57, "Si": 1.77}}, "run_times": ["r²SCAN+rVV10 relaxation, perturbation theory with a field and Allen–Feldman sums in our DFT code (100 atoms): 905 s on 16 vCPUs (AMD EPYC)."]}